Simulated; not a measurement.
{"formula": "Mg2RuH6", "space_group": "Fm-3m", "property": "dielectric response", "method": {"name": "r²SCAN perturbation theory, at 0 K", "program": "dft"}, "notes": ["The indices and the reflectance, at normal incidence, hold well below the gap and above the vibrations, and the polarisability is by Clausius and Mossotti's relation.", "Tensors have x along a and y in the plane of a and b, and a Born tensor is that of the atom at its site's listed position, with a row for each direction of the field.", "The listed frequencies are harmonic, at Γ and transverse, with each degenerate set given once, and a negative one is imaginary. Stability away from Γ wasn't calculated.", "The remaining notes are on the crystal's structure and ground state.", "The gap in r²SCAN is typically 20 to 30% too narrow, by our tests."], "caution": "Some of these results are doubtful; see the notes after them.", "structure": {"cell": {"a": 6.605}, "sites": [["Mg", "8c", 0.25, 0.25, 0.25], ["Ru", "4a", 0, 0, 0], ["H", "24e", 0.2526, 0, 0]], "relaxed_in": "r²SCAN", "starting_structure": "a calculated one from the Materials Project"}, "values": {"static_permittivity": null, "electronic_permittivity": 4.82, "ionic_permittivity": null, "refractive_index": 2.19, "principal_refractive_indices": [2.195, 2.195, 2.195], "birefringence": 0.0, "reflectance_below_the_gap": 0.14, "electronic_polarisability_Å3_per_formula_unit": 9.63, "static_permittivity_tensor": null, "electronic_permittivity_tensor": [[4.82, 0, 0], [0, 4.82, 0], [0, 0, 4.82]], "born_charges_e": [{"site": "Mg", "mean": 2.15}, {"site": "Ru", "mean": -3.29}, {"site": "H", "mean": -0.17, "tensor": [[-0.74, 0, 0], [0, 0.12, 0], [0, 0, 0.12]]}], "infrared_active_frequencies_cm-1": [178, 852, 1802], "permittivity_that_each_adds": null, "other_optical_frequencies_cm-1": [-212, 214, 771, 848, 1986, 2048], "highest_polar_longitudinal_frequency_cm-1": 1841}, "ground_state": {"method": "r²SCAN", "program": "dft", "energy_above_hull_meV_per_atom": 0, "magnetic_order": "none"}, "notes_on_the_results": {"notes": ["The static permittivity is too unsure to count as a result. A vibration at Γ is imaginary, at 212i cm⁻¹, so in r²SCAN the crystal would distort, unless zero-point motion or heat holds it. The ions' response holds only at a minimum. Moving the atoms along the vibration at 212i cm⁻¹ would lower the space group to I4/m, R-3 or C2/m, or further, depending on how its components are combined. As calculated, the static permittivity would be 17.2.", "The lowest optical vibration's kinetic energy is 100% H, and the highest one's 100% H.", "The structure's symmetry forbids piezoelectricity."], "on_the_method": {"known_error": "In our tests against measurements, in r²SCAN, electronic permittivities under 5, in transition metals' compounds, were typically 10% off (4 crystals)."}}, "run_times": {"this_property": ["r²SCAN DFPT Γ-point phonons, permittivity and Born charges with their ground state (9 atoms, 5×5×5 k-mesh, further k-points of its own for the field's response): 20 s on 4 vCPUs (AMD EPYC)."]}}